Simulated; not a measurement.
{"formula": "HfZr2Pt4Sb4", "space_group": "I-42m", "property": "spin–orbit splittings at the band edges", "method": {"name": "r²SCAN with spin–orbit coupling", "program": "dft", "known_error": "In our tests on 11 semiconductors with no atom heavier than tellurium, r²SCAN's split-off energies were typically 5% under the measured ones (in Carrier and Wei, arXiv:cond-mat/0403409), while its gaps are usually too narrow, and its spin splittings have had only one test against measurement (Sakano et al., arXiv:1205.3005)."}, "notes": ["The bands, and so the gap, were made self-consistent with spin–orbit coupling, with no atom moved.", "Coordinates of k are in the reciprocal axes of the conventional cell.", "The remaining notes are on the crystal's structure and ground state.", "With spin–orbit coupling a gap in r²SCAN is usually too narrow, so it needn't be nearer the real one than the gap without."], "caution": "The crystal's structure or ground state is in some doubt; see the notes after the results.", "values": {"r²SCAN_gap_without_the_coupling_eV": 1.06, "r²SCAN_gap_with_the_coupling_eV": 0.93, "valence_top_at": "Γ", "conduction_bottom_at": "zone-boundary point k = (0, 0, 1)", "valence_spin_splitting_meV": 0, "valence_spin_splitting_coefficient_α_eV_Å": 0.08, "conduction_spin_splitting_meV": 0, "conduction_spin_splitting_coefficient_α_eV_Å": 0.06}, "structure": {"cell": {"a": 6.37, "c": 12.532}, "sites": [["Hf", "2a", 0, 0, 0], ["Zr", "4d", 0, 0.5, 0.25], ["Pt", "8i", 0.2342, 0.2342, 0.1298], ["Sb", "4c", 0, 0.5, 0], ["Sb", "4e", 0, 0, 0.2661]], "relaxed_in": "r²SCAN", "starting_structure": "a calculated one from the Open Quantum Materials Database"}, "ground_state": {"method": "r²SCAN", "program": "dft", "energy_above_hull_meV_per_atom": 0, "magnetic_order": "none"}, "notes_on_the_results": {"notes": ["Without the coupling, neither edge is a threefold level that lies clear of the other bands, so no split-off energy is given.", "Spins at the valence edge: the band's two branches lie within 1 meV of each other. Near Γ they part by 2αk, with a linear coefficient α of 0.08 eV Å across [0 0 1] and next to nothing along it. The spins turn the opposite way to k as k goes round the point, in Dresselhaus's pattern. Their component along any one axis makes up at most 50% of their squared length, with each direction of k weighted by its splitting squared. Rashba's pattern makes up 0% of the spins' squared length, with the same weights.", "Spins at the conduction edge: the band's two branches lie within 1 meV of each other. Near the zone-boundary point k = (0, 0, 1) they part by 2αk, with a linear coefficient α of 0.06 eV Å across [0 0 1] and next to nothing along it. The spins turn the opposite way to k as k goes round the point, in Dresselhaus's pattern. Their component along any one axis makes up at most 50% of their squared length, with each direction of k weighted by its splitting squared. Rashba's pattern makes up 0% of the spins' squared length, with the same weights.", "The remaining notes are on the crystal's structure and ground state.", "Without spin–orbit coupling, a narrow gap in r²SCAN of a compound of Sb, Te, Hg or Tl can be too wide as well as too narrow."]}, "run_times": {"this_property": ["r²SCAN+SOC single point with band energies (11 atoms, 36 k-points, with a search for the band edges over many further k-points): 52 s on 16 vCPUs (AMD EPYC)."]}}